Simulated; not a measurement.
{"formula": "La5PdIn2", "space_group": "Pbam", "property": "orbital make-up of the electronic states", "method": {"name": "r²SCAN, with Löwdin's projections of the states", "program": "our DFT code", "known_error": "In our tests on 61 crystals, our DFT code and VASP agreed within 0.05 eV on a centre and 1 point on a share nine times in ten, but another choice of orbitals often changes a share by 10 to 60% of itself, and typically moves a centre by 0.1 eV, or by 0.3 for an early metal's d and 0.7 for a metal's p."}, "notes": ["Our DFT code projects the states on free atoms' orbitals, made orthogonal by Löwdin's method, and our own script averages over energy, so counts and shares are approximate.", "A shell's centre is the mean energy of the middle 80% of its filled states, over all its element's atoms, and its marks are the means around their 10% and 90% points. Its count includes its share of the bonds, so a formally empty shell has one too.", "Energies are from the Fermi level, and states are counted down to −12 eV, or −17 for La 5d, In 5s and In 5p. A shell may have gaps between its marks, so its centre is a mean and needn't be a level. Weight in a distant band can pull a mark far out, and the centre too.", "Densities of states are of both spins, and are converged to about 5%, except beside narrow peaks and in dips. Those at the Fermi level are averaged over about 0.1 eV, so beside a steep edge they take in its tail.", "The rest of the states lies in shells that aren't named, such as most elements' outer s, or in no orbital, as between the atoms. Most metals' empty p shells aren't projected on, so their neighbours' counts and shares take in part of that weight.", "The d shell of La is wide enough to take in part of the neighbours' states, so its weight in the filled states and at the Fermi level can be too high.", "The f shell of La is empty in the free atom, so its count is mixed in from other states, and its weight in the filled states and at the Fermi level depends much on the projection.", "These states are calculated without spin–orbit coupling, which would split In 5p."], "structure": {"cell": {"a": 7.528, "b": 13.227, "c": 5.138}, "sites": [["La", "2a", 0, 0, 0], ["La", "4g", 0.1209, 0.2904, 0], ["La", "4h", 0.1778, 0.5808, 0.5], ["Pd", "2c", 0, 0.5, 0], ["In", "4h", 0.1042, 0.8402, 0.5]], "relaxed_in": "r²SCAN", "starting_structure": "a calculated one from the Alexandria database"}, "values": {"filled_shells": {"La 5d": {"electrons_per_atom": 2.1, "centre_eV": -1.4, "lower_mark_eV": -4.2, "upper_mark_eV": -0.2}, "La 4f": {"electrons_per_atom": 0.1, "centre_eV": -1.15, "lower_mark_eV": -3.8, "upper_mark_eV": -0.1}, "Pd 4d": {"electrons_per_atom": 9.2, "centre_eV": -3.58, "lower_mark_eV": -3.8, "upper_mark_eV": -3.2}, "In 5s": {"electrons_per_atom": 1.2, "centre_eV": -5.23, "lower_mark_eV": -5.7, "upper_mark_eV": -4.2}, "In 5p": {"electrons_per_atom": 2.2, "centre_eV": -1.14, "lower_mark_eV": -2.2, "upper_mark_eV": -0.3}}, "states_at_the_fermi_level_per_eV_per_atom": 0.94, "mean_states_per_eV_per_atom_in_ranges_from_the_fermi_level": {"−1.5 to 0 eV": 0.93, "−0.3 to 0 eV": 0.92, "0 to 0.3 eV": 1.13, "0 to 1.5 eV": 1.32}, "shares_at_the_fermi_level_percent": {"La 5d": 65, "In 5p": 16, "La 4f": 7, "Pd 4d": 3, "In 5s": 1, "the rest": 8}, "states_at_the_fermi_level_per_eV_per_atom_of_its_element": {"La 5d": 0.98, "La 4f": 0.11, "Pd 4d": 0.21, "In 5s": 0.035, "In 5p": 0.59}}, "ground_state": {"method": "r²SCAN", "program": "our DFT code", "energy_above_hull_meV_per_atom": 31, "magnetic_order": "none"}, "notes_on_the_results": {"notes": ["Within 1.5 eV of the Fermi level the density of states, per eV and atom and averaged over about 0.1 eV, is highest (2.25) at the upper end of that range. Within 1.5 eV of the Fermi level it is lowest (0.52) at the lower end of that range."]}, "run_times": {"this_property": ["Our DFT code, r²SCAN single point with density of states (16 atoms, 105 k-points, 585-point k-mesh for the density of states): 58 s on 16 vCPUs (AMD EPYC)."]}}